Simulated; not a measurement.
{"formula": "KGaUCl6", "space_group": "P-31c", "property": "band gap", "method": {"name": "HSE06, without phonons or spin–orbit coupling", "program": "dft", "known_error": "We have no test on such magnets, and in our tests on four magnetic dioxides of actinides HSE06 missed the measured gap by 0.3 eV on average."}, "notes": ["The least direct gap is taken within one spin.", "HSE06's band edges were sought on its k-mesh, at points where the ground state's bands lie at or near their edges, and where its own levels pointed to a narrower gap. So a place that symmetry doesn't fix is usually taken from those bands, and is only rough.", "Spin–orbit coupling, which is left out, splits a partly filled f shell, and may change this gap markedly.", "Coordinates of k are in the reciprocal axes of the conventional cell.", "The remaining notes are on the crystal's structure and ground state.", "The ground state's moments on uranium are the spins alone, without the orbital moments that spin–orbit coupling brings. The real moments on uranium, and their order, may be quite different, or they may vanish.", "r²SCAN+U can choose the wrong magnetic order, or give one to a crystal that really has none."], "caution": "The crystal's structure or ground state is in some doubt; see the notes after the results.", "structure": {"cell": {"a": 7.425, "c": 12.717}, "sites": [["K", "2b", 0, 0, 0], ["Ga", "2c", "1/3", "2/3", 0.25], ["U", "2d", "2/3", "1/3", 0.25], ["Cl", "12i", 0.0359, 0.3801, 0.6316]], "relaxed_in": "r²SCAN+U (U = 1 eV on uranium)", "starting_structure": "a calculated one from the Alexandria database"}, "values": {"band_gap_eV": 3.01, "gap_type": "indirect, but nearly direct", "valence_top_at": "Γ", "conduction_bottom_at": "near k = (0.33, 0.33, 0.12)", "least_direct_gap_eV": 3.03, "least_direct_gap_at": "Γ", "band_gap_with_spin_orbit_eV": null, "sizes_of_the_largest_moments_within_atomic_spheres_μB": {"U": 1.88}}, "ground_state": {"method": "r²SCAN+U", "program": "dft", "energy_above_hull_meV_per_atom": 118, "band_gap_eV": 1.73, "band_gap_with_spin_orbit_eV": 1.47, "magnetic_order": "ferromagnetic", "kind_of_order_is_decided_in_this_method": false}, "notes_on_the_results": {"notes": ["Both edges belong to the majority spin.", "HSE06 with spin–orbit coupling isn't set up here for magnets. The change that the coupling makes in r²SCAN+U would leave a gap of 2.75 eV, but what it does to this partly filled shell there needn't hold in HSE06.", "The remaining notes are on the crystal's structure and ground state.", "The magnetic order is undecided, since the lowest states are too close to rank with confidence. The spins lie 7.4 Å or more apart and hardly couple, so they would be paramagnetic at all but the lowest temperatures."]}, "run_times": {"this_property": ["HSE06 single point with band energies (18 atoms, 18 k-points, bands at 3 k-points, spin-polarised): 6.7 min on 16 vCPUs (Intel Xeon).", "HSE06 single point with band energies (18 atoms, 18 k-points, bands at 3 k-points, spin-polarised): 3.4 min on 32 vCPUs (Intel Xeon).", "PBEsol+U single point, 2 runs (18 atoms, 2×2×2 k-mesh, spin-polarised): 25 to 27 s each on 4 vCPUs (Intel Xeon).", "PBEsol+U search for the lowest filling of the orbitals (18 atoms, 2×2×2 k-mesh, spin-polarised, light settings): 99 s on 4 vCPUs (Intel Xeon).", "Together these used 3.7 vCPU-hours."]}}